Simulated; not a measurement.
{"subject": "Diffusion of one Fe adatom at an A step (with a square microfacet) of Hf(0001)", "series": ["Adatoms at an A step (with a square microfacet) of Hf(0001), in which the adatom changes", "Fe adatoms at an A step (with a square microfacet) of metals' close-packed faces, in which the substrate's metal changes"], "substrate": "The cell has Hf₁₀₈ and one adatom, in 9.48 × 22.45 Å at 90°, and is 25.9 Å high. It was cut from the hcp crystal (a = 3.160 Å in PBEsol, and r²SCAN+rVV10's c/a of 1.577), with close-packed rows along x, and its lowest 54 atoms are held. The slab is the vicinal (1 0 -1 8) face, whose straight steps have no kinks and lie only four or five rows apart. The clean slab was relaxed in each semilocal method, also from one random shake, which found nothing lower by over 0.02 eV. No other reconstruction was tried, whatever the real face does.", "method": {"PBEsol": "Plane-wave PAW in the DFT code, with a cutoff of 420 eV (the middle of a smooth one), 4 × 2 k-points shifted off Γ, Gaussian smearing of 0.15 eV extrapolated to zero, and a dipole correction. Spin is collinear, with a free moment. Each site and saddle is converged to 0.03 eV/Å on DFT's own forces, and each saddle's DFT curvature along its path is negative or nearly zero, unless a doubt says otherwise. Forces had an SCF tolerance of 1e-6 eV an atom, which is looser than the default. Each energy had the default, and the program's search for lower electronic states. In a magnetic slab that search keeps the order of the slab's moments.", "r²SCAN+rVV10": "Converged in the same way at its own lattice constant (+0.8%), with a cutoff of 510 eV. PBEsol's points didn't give its barriers, so it had a search of its own, from those paths.", "RPBE": "Converged in the same way at its own lattice constant (+2.3%), with a cutoff of 420 eV. Its points began at PBEsol's, and it had no search of its own for other sites or paths.", "search": "The learned potential PET-OMat-S v1.0.0 and then PET-OMAD-S v1.0.0, corrected to this case's 44 PBEsol points, proposed the structures. From 21 unlike places it found 5 sites and traced 5 paths between sites, and 1 exchange with one surface atom, of which DFT followed the lowest if it came within about 0.6 eV of the hops. Every energy here is DFT's, but which sites a saddle joins, and the stability of each point in other directions, rest on that corrected potential.", "left_out": "The energies have no zero-point or thermal part, and no spin–orbit coupling. The cell is neutral, and the surface has no defects but those named."}, "known_errors": ["Against 5 measured barriers along steps, r²SCAN+rVV10's median error is 35% (0.27 eV), and against 10 measured Ehrlich–Schwoebel barriers it is 0.15 eV (120% of their mean size), with 0.68 eV the worst. PBEsol's are 39% and 136%, and RPBE's 30% and 98%. Always guessing the median measured value would err by 18% and 0.05 eV (44%), so both miss our marks. It was noticed afterwards that one measured descent probably counts from a trap at the step's brink. Counted so, r²SCAN+rVV10's median error falls to 0.10 eV (85%), which still misses. Real steps have kinks, at which descent can be easier. On flat faces, mostly of metals, r²SCAN+rVV10's barriers have a median error of 26% against 87 measurements, which misses our mark of 20%.", "Against 26 measured adsorption energies of metal atoms, nearly all on metals, r²SCAN+rVV10's median error is 26% (0.53 eV; always guessing the measured median gives 15%), and it binds too strongly in 21. That misses our mark of 10%.", "A harder search from other starts, begun on another potential, was made for 7 random cases of this sort (1 slower one had not ended, and may do worse). It changed none of 27 barriers by over 0.03 eV, and 1 more had a value in only one of the searches. Rearranged structures are only met by chance, and it met one over 0.1 eV below the usual search's lowest in none of those cases.", "In 4 random cases at steps, one more layer with a finer k-mesh and more vacuum changed barriers by a mean of 0.02 eV (4% of their mean size) and at most 0.05 eV, and adsorption energies by a mean of 0.01 eV (1% or less of their mean size) and at most 0.01 eV. It changed one case's Ehrlich–Schwoebel barriers by more, from +0.09 to -0.06 eV by a hop, and from -0.07 to -0.16 by exchange. Wider terraces weren't tried. "], "meanings": "An adsorption energy is from the clean slab and the free atom, and is negative where the atom binds. The terrace's hop runs along the step, between the first and second rows behind the edge's own. A barrier for descending counts from the lowest site at the brink, or from the terrace's if the brink has none. An Ehrlich–Schwoebel barrier is the descent's saddle less that of the terrace's hop. In an exchange the adatom takes the place of an atom of the edge, and pushes it out to the step's foot. Exchange on the terrace and along the foot isn't covered, though on some (100) faces it is the terrace's easier move.", "doubts": ["Some of these results are doubtful; see the notes after them."], "energies_eV": {"barrier for hopping on the terrace": {"PBEsol": 0.366, "r²SCAN+rVV10": 0.109}, "barrier for hopping along the step's foot": {"PBEsol": 0.935, "r²SCAN+rVV10": 0.559, "RPBE": 0.727}, "energy at the step's foot, from the terrace": {"r²SCAN+rVV10": -0.83, "RPBE": -0.848}, "adsorption energy at the step's foot": {"PBEsol": -5.81, "r²SCAN+rVV10": -4.682, "RPBE": -4.372}}, "agreement_between_methods": ["The barrier for hopping along the step's foot spans 0.376 eV among these 3 methods, or 51% of their mean size.", "They disagree on the sign of the Ehrlich–Schwoebel barrier, by a hop.", "They disagree on the sign of the Ehrlich–Schwoebel barrier, by exchange.", "The adsorption energy at the step's foot spans 1.438 eV among these 3 methods, or 29% of their mean size.", "Of descent by a hop and descent by exchange, the two lie within 0.02 eV in PBEsol, r²SCAN+rVV10 and RPBE."], "rates_per_second": {"about": "At 25, 100, 250 and 400 °C, for crossing one copy of that saddle from the site that its barrier counts from, by transition-state theory with no tunnelling or recrossing. Every method takes PBEsol's prefactors, which treat the adatom alone, on a held slab, as a quantum harmonic oscillator. The prefactors haven't been checked against measurements, and an error of 0.1 eV in a barrier changes a rate 49-fold at 25 °C and 5.6-fold at 400 °C.", "hopping on the terrace": {"prefactor": "8.2e12, 8.0e12, 7.9e12, 7.8e12 (from vibrations of 3.4, 3.8 and 7.4 THz at the site, and 3.2 and 3.8 THz across the saddle)", "note": "The barrier is under 3 kT from 250 °C in r²SCAN+rVV10, and from 400 °C in RPBE. The motion is then no longer by separate hops, and the rate is only a scale.", "PBEsol": "5.3e6, 9.2e7, 2.4e9, 1.4e10", "r²SCAN+rVV10": "1.2e11, 2.7e11, 7.0e11, 1.2e12", "RPBE": "1.2e10, 4.5e10, 1.9e11, 4.4e11", "fastest_over_slowest": "2.2e4, 3.0e3, 3.0e2, 84"}, "hopping along the step's foot": {"prefactor": "4.7e12, 4.7e12, 4.7e12, 4.7e12 (from vibrations of 4.8, 5.4 and 5.6 THz at the site, and 4.3 and 7.2 THz across the saddle)", "PBEsol": "7.4e-4, 1.1e0, 4.6e3, 4.7e5", "r²SCAN+rVV10": "1.7e3, 1.3e5, 1.9e7, 3.1e8", "RPBE": "2.4e0, 7.2e2, 4.7e5, 1.7e7", "fastest_over_slowest": "2.3e6, 1.2e5, 4.2e3, 6.5e2"}, "descending by a hop": {"prefactor": "8.2e12, 8.0e12, 7.9e12, 7.8e12 (assumed to be that for hopping on the terrace, so these rates may be tenfold off or more)", "PBEsol": "1.6e6, 3.5e7, 1.2e9, 8.3e9", "r²SCAN+rVV10": "2.6e2, 3.3e4, 8.2e6, 1.8e8", "RPBE": "2.1e5, 6.9e6, 3.7e8, 3.4e9", "fastest_over_slowest": "6.1e3, 1.1e3, 1.4e2, 48"}, "descending by exchange": {"prefactor": "8.2e12, 8.0e12, 7.9e12, 7.8e12 (assumed to be that for hopping on the terrace, so these rates may be tenfold off or more)", "PBEsol": "1.6e6, 3.5e7, 1.2e9, 8.3e9", "r²SCAN+rVV10": "2.6e2, 3.3e4, 8.2e6, 1.8e8", "RPBE": "2.1e5, 6.9e6, 3.7e8, 3.4e9", "fastest_over_slowest": "6.1e3, 1.1e3, 1.4e2, 48"}}, "sites_and_saddles_in_PBEsol": {"terrace site": {"nearest_neighbours_A": "1 Hf at 2.37, 1 Hf at 2.38, 1 Hf at 2.44", "distance_beyond_the_edge's_row_A": -4.51, "height_over_the_edge's_row_A": 1.69, "most_displaced_atom_of_the_slab": "Hf, by 0.12 Å", "adatom's_Hirshfeld_moment_muB": 0.0, "change_in_the_work_function_eV": -0.02, "atoms_around_the_adatom_A": "Fe 0.00 0.00 0.00; Hf 1.54 -0.44 -1.75; Hf -1.54 -0.44 -1.75; Hf 0.00 2.15 -1.15; Hf 0.00 -3.09 -2.24; Hf 3.13 2.25 -1.14; Hf -3.14 2.25 -1.14"}, "saddle on the terrace": {"energy_over_the_terrace_site_eV": 0.366, "nearest_neighbours_A": "1 Hf at 2.39, 1 Hf at 2.51, 1 Hf at 2.52", "distance_beyond_the_edge's_row_A": -3.67, "height_over_the_edge's_row_A": 1.71, "most_displaced_atom_of_the_slab": "Hf, by 0.12 Å", "adatom's_Hirshfeld_moment_muB": 1.5, "cell's_moment_muB": 0.7, "change_in_the_work_function_eV": -0.03, "adatom's_rough_share_of_the_motion_along_the_path": 0.66, "atoms_around_the_adatom_A": "Fe 0.00 0.00 0.00; Hf -0.01 -1.25 -2.04; Hf 1.55 1.45 -1.35; Hf -1.56 1.44 -1.35; Hf 3.16 -1.30 -1.89; Hf -3.17 -1.30 -1.90; Hf -0.01 3.99 -0.81; Hf -0.01 1.07 -3.97"}, "site at the brink": {"energy_over_the_terrace_site_eV": -0.184, "nearest_neighbours_A": "1 Hf at 2.29, 2 Hf at 2.42", "distance_beyond_the_edge's_row_A": -1.5, "height_over_the_edge's_row_A": 1.61, "most_displaced_atom_of_the_slab": "Hf, by 0.12 Å", "adatom's_Hirshfeld_moment_muB": 0.0, "change_in_the_work_function_eV": 0.01, "atoms_around_the_adatom_A": "Fe 0.00 0.00 0.00; Hf 0.00 1.94 -1.22; Hf 1.52 -0.67 -1.75; Hf -1.53 -0.67 -1.75; Hf 3.15 1.77 -1.19; Hf -3.15 1.77 -1.19; Hf 0.00 -3.39 -2.31"}, "saddle of the descent by a hop": {"energy_over_the_terrace_site_eV": 0.213, "nearest_neighbours_A": "1 Hf at 2.30, 1 Hf at 2.38, 1 Hf at 2.59, 1 Hf at 2.71", "distance_beyond_the_edge's_row_A": -0.98, "height_over_the_edge's_row_A": 1.24, "most_displaced_atom_of_the_slab": "Hf, by 0.66 Å", "adatom's_Hirshfeld_moment_muB": 0.78, "cell's_moment_muB": 0.69, "change_in_the_work_function_eV": 0.02, "adatom's_rough_share_of_the_motion_along_the_path": 0.39, "atoms_around_the_adatom_A": "Fe 0.00 0.00 0.00; Hf -0.98 1.86 -0.92; Hf 0.90 -1.51 -1.61; Hf 2.17 1.14 -0.83; Hf -2.08 -1.01 -1.41; Hf 0.63 0.97 -3.37"}, "site at the step's foot": {"nearest_neighbours_A": "2 Hf at 2.41, 2 Hf at 2.47", "distance_beyond_the_edge's_row_A": 1.93, "height_over_the_edge's_row_A": -0.57, "most_displaced_atom_of_the_slab": "Hf, by 0.13 Å", "adatom's_Hirshfeld_moment_muB": 0.0, "change_in_the_work_function_eV": 0.05, "atoms_around_the_adatom_A": "Fe 0.00 0.00 0.00; Hf -1.59 0.45 -1.75; Hf 1.59 0.45 -1.75; Hf 1.56 -1.90 0.19; Hf -1.56 -1.90 0.19; Hf 0.00 -2.15 -2.27; Hf 0.00 3.02 -1.11"}, "saddle along the step's foot": {"energy_over_the_terrace_site_eV": -0.173, "nearest_neighbours_A": "1 Hf at 2.27, 1 Hf at 2.41", "distance_beyond_the_edge's_row_A": 3.27, "height_over_the_edge's_row_A": -0.81, "most_displaced_atom_of_the_slab": "Hf, by 0.35 Å", "adatom's_Hirshfeld_moment_muB": 0.0, "change_in_the_work_function_eV": 0.01, "adatom's_rough_share_of_the_motion_along_the_path": 0.79, "atoms_around_the_adatom_A": "Fe 0.00 0.00 0.00; Hf -0.46 -0.91 -2.03; Hf 1.16 1.72 -1.22; Hf -1.90 1.63 -1.10; Hf -0.38 -3.03 -0.02; Hf 2.56 -0.94 -1.63; Hf -3.60 -0.95 -1.77"}}, "clean_surface": {"work_function_eV": {"PBEsol": 4.02, "r²SCAN+rVV10": 4.0, "RPBE": 3.8}, "largest_Hirshfeld_moment_of_an_atom_muB": {"PBEsol": 0.0, "r²SCAN+rVV10": 0.83, "RPBE": 0.3}}, "free_atom": {"moment_muB": {"PBEsol": 4.0, "r²SCAN+rVV10": 4.0, "RPBE": 4.0}}, "notes_on_the_results": {"doubts": ["The separate search in r²SCAN+rVV10 gave a lower barrier for hopping on the terrace. Its saddle isn't quite PBEsol's, so the difference may be a missed path's, and not the functional's.", "The separate search in r²SCAN+rVV10 gave a lower barrier for hopping along the step's foot. Its saddle isn't quite PBEsol's, so the difference may be a missed path's, and not the functional's.", "For the clean slab, the program warned in r²SCAN+rVV10 that a lower magnetic order may exist.", "For the saddle along the step's foot, the program warned in RPBE that a lower magnetic order may exist.", "For the saddle on the terrace and site at the brink, the program warned in RPBE that it couldn't confirm the electronic state as the lowest.", "The methods give the adatom unlike spins at its lowest site, with 0.0 μB in PBEsol, 2.0 μB in r²SCAN+rVV10 and 0.9 μB in RPBE.", "The clean slab is magnetic in r²SCAN+rVV10 (up to 0.83 μB on an atom) and RPBE (up to 0.30 μB on an atom), but not in PBEsol. That magnetism may be an error of the functional, which its values then carry."]}, "run_times": ["r²SCAN+rVV10 relaxation of a bulk metal in the DFT code (2 atoms): 16 s on 8 vCPUs (AMD EPYC).", "r²SCAN+rVV10 relaxation of a clean slab (108 atoms): 585 s on one H100.", "PBEsol relaxation of a bulk metal in the DFT code (2 atoms): 10 s on 8 vCPUs (AMD EPYC).", "PBEsol relaxation of a clean slab, 2 runs (108 atoms): 28 to 57 s each on one H100.", "search for sites and paths on the learned potential PET-OMat-S v1.0.0 (109 atoms): 427 s on 8 vCPUs (Intel Xeon).", "PBEsol single points that steer the search in the DFT code, 7 runs (109 atoms): 27 to 56 s each on one H100.", "search for sites and paths on the learned potential PET-OMAD-S v1.0.0, corrected to the DFT points so far, 7 runs (109 atoms): 267 to 661 s each on 8 vCPUs (AMD EPYC, Intel Xeon).", "PBEsol points that settle a minimum, and its search for lower states, in the DFT code, 4 runs (109 atoms): 91 to 134 s each on one H100.", "PBEsol points that settle a saddle, and its search for lower states, in the DFT code, 4 runs (109 atoms): 106 to 207 s each on one H100.", "PBEsol single point of a clean slab, with the search for lower states, in the DFT code (108 atoms): 55 s on one H100.", "PBEsol states of a free atom in the DFT code (1 atoms): 20 s on 8 vCPUs (AMD EPYC).", "PBEsol single points for the adatom's vibrations in the DFT code, 4 runs (109 atoms): 46 to 110 s each on one H100.", "r²SCAN+rVV10 single point of a clean slab, with the search for lower states, in the DFT code (108 atoms): 165 s on one H100.", "r²SCAN+rVV10 states of a free atom in the DFT code (1 atoms): 74 s on 8 vCPUs (AMD EPYC).", "r²SCAN+rVV10 points that settle a minimum, and its search for lower states, in the DFT code, 5 runs (109 atoms): 225 to 352 s each on one H100.", "r²SCAN+rVV10 points that settle a saddle, and its search for lower states, in the DFT code, 3 runs (109 atoms): 540 to 653 s each on one H100.", "r²SCAN+rVV10 single points that steer the search in the DFT code (109 atoms): 109 s on one H100.", "RPBE relaxation of a bulk metal in the DFT code (2 atoms): 22 s on 8 vCPUs (AMD EPYC).", "RPBE relaxation of a clean slab, 2 runs (108 atoms): 113 to 248 s each on one H100.", "RPBE single point of a clean slab, with the search for lower states, in the DFT code (108 atoms): 318 s on one H100.", "RPBE states of a free atom in the DFT code (1 atoms): 76 s on 8 vCPUs (AMD EPYC).", "RPBE points that settle a minimum, and its search for lower states, in the DFT code, 3 runs (109 atoms): 224 to 288 s each on one H100.", "RPBE points that settle a saddle, and its search for lower states, in the DFT code, 3 runs (109 atoms): 263 to 415 s each on one H100."]}